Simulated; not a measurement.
{"material": "V₂C on ZnO(10-10)", "family": "contacts to zinc oxide and gallium oxide", "design": {"semiconductor": "ZnO", "face": "(10-10)", "contact": "V2C"}, "name": "V₂C on ZnO(10-10)", "semiconductor": "ZnO", "semiconductor_face": "(10-10)", "contact": "V2C", "contact_structure": "relaxed from COD 1533881", "contact_space_group": "Pbcn", "spin": "none, so any magnetic order is left out", "terminating_element": null, "segregated_element": null, "method": "Periodic cells of alternating semiconductor and contact, each with two interfaces and its own orientation of the contact, which takes the strain. The learned potential PET-MAD chose each cell's endings and arrangement. Our DFT code then relaxed all but the semiconductor's middle in r²SCAN (PAW, 480 eV). A barrier joins r²SCAN's Fermi level to the bulk's HSE06 band edges through the electrostatic potential in that middle, with spin–orbit coupling in the valence edge. It and the interface energy are means of the cell's two interfaces. The interface energy is against the bulk semiconductor and the strained contact, whose strain energy is the learned potential's, at the chemical potentials given, which are in the middle of any range that is left free, and against the pure element for any added atoms. That with no reservoir has each cell at the potentials that favour it least, of those that the two crystals allow. A relaxation has settled once its forces are under 0.12 eV/Å and the next step promises under 0.03 eV, or once they are under 0.35 eV/Å and two steps have gained under 0.03 eV.", "check_against_measurements": {"summary": "This method failed its comparison with measurements on such contacts. Against published electron barriers of 28 contacts on ZnO and β-Ga₂O₃, it was 0.57 eV off (root mean square), and 0.28 eV too low on average. The difference between two contacts was 0.75 eV off, which is worse than the 0.25 eV of predicting none, as it makes barriers vary with the metal far more than measured ones do. Compounds and interface energies are unchecked. That comparison came before the search was made to favour stoichiometric faces, and a rerun of most of its cases was still worse than predicting none. The calculated gaps of ZnO and β-Ga₂O₃ are only 2.50 and 4.19 eV, against a measured 3.35 (as quoted in Allen's thesis, University of Canterbury, 2008) and 4.88 (as quoted by Mock et al., Physical Review B 96, 245205, 2017), so hole barriers are probably too low. So these values are this method's, and aren't known to be a real contact's.", "properties": {}}, "notes": ["with one cell, the barrier is that of the arrangement found, and another search could give a different one", "every interface is clean and at 0 K; the search lets the outer 3 to 4 Å of each crystal mix, which for a reactive metal can take up most or all of the contact, as that may be only 11 Å thick", "the search is short and can miss the lowest arrangement, and the barriers have no image lowering or band bending", "the k-mesh is shifted to leave out the zone's centre, so states at a band's very edge aren't sampled; a negative barrier means that the Fermi level lies in the band, and its size is rough", "VASP supplied the band edges' small steps from the k-mesh to the true extrema, and the spin–orbit shift", "in choosing the cells, any more or less O than a stoichiometric face has was priced at whichever end of the semiconductor's range of chemical potentials favours it least"], "caution": "Some of these results are doubtful; see the notes after them.", "electron_barrier_eV": -0.2, "hole_barrier_eV": 2.7, "hse06_band_gap_eV": 2.5, "interface_energy_J_per_m2": 1.69, "interface_energy_with_no_reservoir_J_per_m2": 1.9, "values_are": "means over the cells", "cells_without_a_result": 0, "barrier_standard_error_eV": 0.27, "barrier_standard_error_is": "from the 0.27 eV by which such a contact's cells usually scatter", "chemical_potentials_against_the_elements_eV": {"Zn": -1.64, "O": -1.64, "V": -0.45, "C": -0.9}, "cells": [{"contact_face": "(010)", "contact_strains_percent": [4.5, -4.3], "area_angstrom2": 67.7, "formula": "C34O56V72Zn56", "electron_barrier_eV": -0.2, "hole_barrier_eV": 2.7, "interface_energy_J_per_m2": 1.69, "k_mesh": [6, 2, 1], "largest_force_eV_per_angstrom": 0.107, "relaxation_settled": true, "thickest_mixed_layer_angstrom": 0.0, "contact_atoms": 106, "contact_atoms_over_3.6_angstrom_from_the_semiconductors": 74, "structure_from_the_learned_potential": {"lattice_angstrom": [[0.0, 5.226, 0.0], [-12.955, 0.0, 0.0], [5.394, 0.02, 37.144]], "species": ["C", "C", "C", "V", "V", "V", "V", "V", "V", "V", "V", "V", "V", "C", "V", "C", "C", "V", "V", "V", "V", "V", "C", "V", "V", "C", "Zn", "Zn", "O", "Zn", "O", "O", "O", "Zn", "O", "O", "O", "O", "Zn", "Zn", "Zn", "Zn", "O", "O", "Zn", "O", "Zn", "Zn", "O", "Zn", "Zn", "O", "Zn", "O", "Zn", "O", "Zn", "O", "Zn", "O", "Zn", "O", "Zn", "O", "Zn", "O", "Zn", "O", "Zn", "O", "Zn", "O", "Zn", "O", "Zn", "O", "Zn", "O", "Zn", "O", "Zn", "O", "Zn", "O", "Zn", "O", "Zn", "O", "Zn", "O", "Zn", "O", "Zn", "O", "Zn", "O", "Zn", "O", "Zn", "O", "Zn", "O", "Zn", "O", "Zn", "O", "Zn", "O", "Zn", "O", "Zn", "O", "Zn", "O", "Zn", "O", "Zn", "Zn", "O", "Zn", "O", "O", "Zn", "Zn", "Zn", "Zn", "O", "O", "O", "O", "Zn", "O", "O", "Zn", "O", "O", "Zn", "Zn", "C", "V", "V", "C", "V", "V", "V", "V", "V", "C", "C", "V", "C", "V", "V", "V", "V", "V", "V", "V", "V", "V", "V", "C", "C", "C", "C", "C", "C", "V", "V", "V", "V", "V", "V", "V", "V", "V", "V", "V", "V", "C", "C", "C", "C", "C", "C", "V", "V", "V", "V", "V", "V", "V", "V", "V", "V", "V", "V", "C", "C", "C", "C", "C", "C", "V", "V", "V", "V", "V", "V", "V", "V", "V", "V", "V", "V", "C", "C", "C"], "cartesian_positions_angstrom": [[-0.376, 3.05, -13.576], [-4.698, 3.014, -13.56], [-8.989, 3.06, -13.513], [-3.58, 4.699, -13.516], [-12.214, 4.752, -13.498], [-10.122, 1.388, -13.481], [-5.787, 1.316, -13.488], [-1.507, 1.354, -13.497], [-7.874, 4.746, -13.409], [-3.586, 2.098, -12.163], [-12.225, 2.186, -12.161], [-5.813, 3.885, -12.147], [-10.141, 3.931, -12.112], [-9.041, 0.468, -12.09], [-1.45, 3.94, -12.118], [-0.393, 0.476, -12.096], [-4.659, 0.353, -12.09], [-7.91, 2.213, -12.003], [-5.899, 1.105, -10.758], [-3.468, 4.662, -10.744], [-10.256, 1.207, -10.711], [-12.204, 4.866, -10.712], [-2.423, 2.943, -10.697], [-1.601, 1.139, -10.618], [-7.926, 5.099, -10.588], [-11.227, 3.048, -10.58], [-6.23, 3.354, -9.496], [-9.453, 3.33, -9.477], [-9.405, 0.36, -9.305], [-12.736, 2.587, -9.341], [-0.172, 0.572, -9.312], [-3.028, 0.508, -9.274], [-6.621, 0.377, -9.232], [-3.766, 2.438, -9.248], [-9.699, 3.278, -7.531], [-0.01, 3.168, -7.534], [-6.46, 3.278, -7.505], [-3.275, 3.131, -7.473], [-0.029, 5.147, -7.422], [-3.22, 5.097, -7.392], [-9.703, 0.052, -7.357], [-6.492, 0.029, -7.294], [-11.367, 0.628, -6.563], [-4.819, 0.604, -6.522], [-8.084, 2.652, -6.578], [-1.619, 0.565, -6.517], [-11.302, 2.615, -6.566], [-1.633, 2.537, -6.554], [-8.107, 0.682, -6.468], [-4.904, 2.582, -6.504], [-4.854, -0.005, -4.624], [-4.861, 3.245, -4.674], [-1.62, -0.023, -4.624], [-1.618, 3.223, -4.712], [-11.339, 0.005, -4.649], [-11.334, 3.247, -4.715], [-8.098, -0.007, -4.609], [-8.098, 3.248, -4.7], [-6.478, 2.62, -3.74], [-6.478, 0.64, -3.74], [-3.239, 2.62, -3.74], [-3.239, 0.64, -3.74], [0.0, 2.62, -3.74], [0.0, 0.64, -3.74], [-9.716, 2.62, -3.74], [-9.716, 0.64, -3.74], [-3.239, 0.008, -1.87], [-3.239, 3.253, -1.87], [0.0, 0.008, -1.87], [0.0, 3.253, -1.87], [-9.716, 0.008, -1.87], [-9.716, 3.253, -1.87], [-6.478, 0.008, -1.87], [-6.478, 3.253, -1.87], [-4.858, 2.62, -0.935], [-4.858, 0.64, -0.935], [-1.619, 2.62, -0.935], [-1.619, 0.64, -0.935], [-11.336, 2.62, -0.935], [-11.336, 0.64, -0.935], [-8.097, 2.62, -0.935], [-8.097, 0.64, -0.935], [-1.619, 0.008, 0.935], [-1.619, 3.253, 0.935], [-11.336, 0.008, 0.935], [-11.336, 3.253, 0.935], [-8.097, 0.008, 0.935], [-8.097, 3.253, 0.935], [-4.858, 0.008, 0.935], [-4.858, 3.253, 0.935], [-3.239, 2.62, 1.87], [-3.239, 0.64, 1.87], [0.0, 2.62, 1.87], [0.0, 0.64, 1.87], [-9.716, 2.62, 1.87], [-9.716, 0.64, 1.87], [-6.478, 2.62, 1.87], [-6.478, 0.64, 1.87], [0.0, 0.008, 3.74], [0.0, 3.253, 3.74], [-9.716, 0.008, 3.74], [-9.716, 3.253, 3.74], [-6.478, 0.008, 3.74], [-6.478, 3.253, 3.74], [-3.239, 0.008, 3.74], [-3.239, 3.253, 3.74], [-1.622, 2.621, 4.651], [-1.618, 0.636, 4.714], [-11.337, 2.609, 4.611], [-11.336, 0.638, 4.698], [-8.092, 2.61, 4.626], [-8.101, 0.634, 4.673], [-4.858, 2.592, 4.626], [-4.856, 0.612, 4.708], [-8.145, 5.202, 6.505], [-11.344, 3.302, 6.468], [-4.871, 5.156, 6.551], [-1.585, 5.235, 6.567], [-4.856, 3.185, 6.516], [-11.32, 0.047, 6.579], [-8.055, 3.223, 6.521], [-1.648, 3.247, 6.564], [-9.728, 2.651, 7.295], [-12.939, 2.673, 7.36], [-6.457, 2.49, 7.392], [-3.266, 2.543, 7.422], [-6.513, 0.524, 7.472], [-9.698, 0.675, 7.511], [-3.25, 0.562, 7.533], [-12.937, 0.674, 7.533], [-7.0, 5.051, 9.245], [-9.862, 3.016, 9.228], [-6.266, 3.119, 9.277], [-3.035, 5.215, 9.345], [-3.414, 3.19, 9.312], [-12.644, 2.994, 9.305], [-12.696, 0.719, 9.477], [-9.461, 0.753, 9.502], [-1.516, 0.445, 10.579], [-11.175, 2.498, 10.589], [-4.845, 3.759, 10.615], [-5.664, 0.335, 10.697], [-2.493, 2.264, 10.714], [-0.547, 3.827, 10.715], [-6.719, 2.049, 10.745], [-9.141, 3.729, 10.752], [-11.152, 4.837, 12.008], [-7.902, 2.98, 12.09], [-3.639, 3.101, 12.098], [-4.691, 1.338, 12.117], [-12.284, 3.092, 12.094], [-0.427, 1.327, 12.107], [-9.059, 1.289, 12.148], [-2.516, 4.809, 12.161], [-6.828, 4.719, 12.167], [-11.122, 2.143, 13.415], [-4.75, 3.982, 13.498], [-9.034, 3.945, 13.485], [-2.504, 2.154, 13.501], [-0.411, 4.015, 13.483], [-6.825, 2.099, 13.517], [-12.236, 0.46, 13.516], [-7.942, 0.414, 13.56], [-3.619, 0.452, 13.577], [-10.105, 3.051, 14.952], [-1.448, 3.067, 14.974], [-5.772, 3.052, 14.988], [-6.891, 4.738, 15.038], [-11.2, 4.756, 14.982], [-2.566, 4.755, 15.033], [-8.99, 1.357, 15.016], [-0.335, 1.378, 15.01], [-4.661, 1.368, 15.031], [-6.89, 2.135, 16.374], [-11.221, 2.14, 16.343], [-2.566, 2.146, 16.371], [-8.986, 3.968, 16.358], [-0.334, 3.985, 16.361], [-4.654, 3.975, 16.379], [-10.104, 0.44, 16.402], [-1.448, 0.453, 16.416], [-5.769, 0.442, 16.426], [-7.936, 3.058, 17.846], [-12.254, 3.06, 17.844], [-3.608, 3.059, 17.86], [-6.818, 4.754, 17.902], [-11.143, 4.755, 17.888], [-2.493, 4.757, 17.907], [-9.052, 1.361, 17.889], [-0.413, 1.366, 17.901], [-4.726, 1.362, 17.909], [-9.051, 3.976, 19.234], [-0.416, 3.976, 19.248], [-4.725, 3.98, 19.25], [-6.819, 2.146, 19.246], [-11.14, 2.142, 19.236], [-2.5, 2.144, 19.259], [-7.934, 0.447, 19.288], [-12.256, 0.447, 19.29], [-3.61, 0.447, 19.304], [-10.091, 3.057, 20.717], [-1.463, 3.058, 20.742], [-5.765, 3.068, 20.731], [-6.884, 4.761, 20.775], [-11.21, 4.75, 20.766], [-2.581, 4.757, 20.803], [-8.976, 1.366, 20.767], [-0.346, 1.361, 20.784], [-4.65, 1.376, 20.788], [-6.884, 2.146, 22.112], [-11.21, 2.13, 22.106], [-2.56, 2.15, 22.164], [-8.98, 3.982, 22.114], [-0.351, 3.975, 22.128], [-4.652, 3.994, 22.137], [-10.092, 0.442, 22.155], [-1.465, 0.444, 22.192], [-5.766, 0.458, 22.172]]}, "structure_relaxed_in_r2scan": {"lattice_angstrom": [[0.0, 5.226, 0.0], [-12.955, 0.0, 0.0], [5.383, 0.006, 37.1]], "species": ["C", "C", "C", "V", "V", "V", "V", "V", "V", "V", "V", "V", "V", "C", "V", "C", "C", "V", "V", "V", "V", "V", "C", "V", "V", "C", "Zn", "Zn", "O", "Zn", "O", "O", "O", "Zn", "O", "O", "O", "O", "Zn", "Zn", "Zn", "Zn", "O", "O", "Zn", "O", "Zn", "Zn", "O", "Zn", "Zn", "O", "Zn", "O", "Zn", "O", "Zn", "O", "Zn", "O", "Zn", "O", "Zn", "O", "Zn", "O", "Zn", "O", "Zn", "O", "Zn", "O", "Zn", "O", "Zn", "O", "Zn", "O", "Zn", "O", "Zn", "O", "Zn", "O", "Zn", "O", "Zn", "O", "Zn", "O", "Zn", "O", "Zn", "O", "Zn", "O", "Zn", "O", "Zn", "O", "Zn", "O", "Zn", "O", "Zn", "O", "Zn", "O", "Zn", "O", "Zn", "O", "Zn", "O", "Zn", "O", "Zn", "Zn", "O", "Zn", "O", "O", "Zn", "Zn", "Zn", "Zn", "O", "O", "O", "O", "Zn", "O", "O", "Zn", "O", "O", "Zn", "Zn", "C", "V", "V", "C", "V", "V", "V", "V", "V", "C", "C", "V", "C", "V", "V", "V", "V", "V", "V", "V", "V", "V", "V", "C", "C", "C", "C", "C", "C", "V", "V", "V", "V", "V", "V", "V", "V", "V", "V", "V", "V", "C", "C", "C", "C", "C", "C", "V", "V", "V", "V", "V", "V", "V", "V", "V", "V", "V", "V", "C", "C", "C", "C", "C", "C", "V", "V", "V", "V", "V", "V", "V", "V", "V", "V", "V", "V", "C", "C", "C"], "cartesian_positions_angstrom": [[-0.368, 3.058, -13.568], [-4.677, 3.026, -13.533], [-8.962, 3.101, -13.488], [-3.558, 4.706, -13.523], [-12.186, 4.752, -13.494], [-10.105, 1.432, -13.49], [-5.761, 1.332, -13.503], [-1.494, 1.357, -13.497], [-7.844, 4.785, -13.392], [-3.572, 2.076, -12.175], [-12.199, 2.194, -12.197], [-5.803, 3.897, -12.133], [-10.158, 3.96, -12.133], [-9.055, 0.496, -12.092], [-1.457, 3.954, -12.162], [-0.367, 0.483, -12.099], [-4.638, 0.348, -12.094], [-7.879, 2.256, -12.017], [-5.937, 1.04, -10.78], [-3.392, 4.756, -10.76], [-10.286, 1.196, -10.738], [-12.184, 4.887, -10.71], [-2.421, 2.973, -10.728], [-1.609, 1.163, -10.639], [-7.913, 5.133, -10.595], [-11.208, 3.053, -10.573], [-6.394, 3.248, -9.517], [-9.344, 3.27, -9.52], [-9.42, 0.463, -9.305], [-12.648, 2.548, -9.31], [-0.168, 0.567, -9.308], [-3.017, 0.551, -9.237], [-6.656, 0.474, -9.199], [-3.83, 2.459, -9.316], [-9.693, 3.28, -7.557], [-0.012, 3.17, -7.52], [-6.484, 3.28, -7.504], [-3.3, 3.146, -7.51], [-0.043, 5.148, -7.424], [-3.231, 5.108, -7.405], [-9.698, 0.042, -7.397], [-6.494, 0.025, -7.313], [-11.363, 0.627, -6.575], [-4.829, 0.614, -6.518], [-8.097, 2.646, -6.575], [-1.625, 0.572, -6.508], [-11.291, 2.616, -6.575], [-1.664, 2.543, -6.582], [-8.116, 0.678, -6.465], [-4.913, 2.593, -6.525], [-4.854, -0.005, -4.638], [-4.862, 3.244, -4.674], [-1.62, -0.027, -4.632], [-1.619, 3.219, -4.716], [-11.337, 0.008, -4.668], [-11.333, 3.247, -4.714], [-8.098, -0.007, -4.621], [-8.099, 3.248, -4.688], [-6.478, 2.62, -3.74], [-6.478, 0.64, -3.74], [-3.239, 2.62, -3.74], [-3.239, 0.64, -3.74], [0.0, 2.62, -3.74], [0.0, 0.64, -3.74], [-9.716, 2.62, -3.74], [-9.716, 0.64, -3.74], [-3.239, 0.008, -1.87], [-3.239, 3.253, -1.87], [0.0, 0.008, -1.87], [0.0, 3.253, -1.87], [-9.716, 0.008, -1.87], [-9.716, 3.253, -1.87], [-6.478, 0.008, -1.87], [-6.478, 3.253, -1.87], [-4.858, 2.62, -0.935], [-4.858, 0.64, -0.935], [-1.619, 2.62, -0.935], [-1.619, 0.64, -0.935], [-11.336, 2.62, -0.935], [-11.336, 0.64, -0.935], [-8.097, 2.62, -0.935], [-8.097, 0.64, -0.935], [-1.619, 0.008, 0.935], [-1.619, 3.253, 0.935], [-11.336, 0.008, 0.935], [-11.336, 3.253, 0.935], [-8.097, 0.008, 0.935], [-8.097, 3.253, 0.935], [-4.858, 0.008, 0.935], [-4.858, 3.253, 0.935], [-3.239, 2.62, 1.87], [-3.239, 0.64, 1.87], [0.0, 2.62, 1.87], [0.0, 0.64, 1.87], [-9.716, 2.62, 1.87], [-9.716, 0.64, 1.87], [-6.478, 2.62, 1.87], [-6.478, 0.64, 1.87], [0.0, 0.008, 3.74], [0.0, 3.253, 3.74], [-9.716, 0.008, 3.74], [-9.716, 3.253, 3.74], [-6.478, 0.008, 3.74], [-6.478, 3.253, 3.74], [-3.239, 0.008, 3.74], [-3.239, 3.253, 3.74], [-1.621, 2.622, 4.67], [-1.617, 0.635, 4.715], [-11.337, 2.608, 4.624], [-11.338, 0.637, 4.69], [-8.093, 2.609, 4.64], [-8.101, 0.633, 4.675], [-4.859, 2.588, 4.634], [-4.858, 0.607, 4.716], [-8.152, 5.211, 6.527], [-11.357, 3.295, 6.468], [-4.903, 5.16, 6.583], [-1.575, 5.232, 6.578], [-4.864, 3.188, 6.51], [-11.336, 0.038, 6.578], [-8.068, 3.231, 6.521], [-1.647, 3.242, 6.578], [-9.734, 2.644, 7.317], [-12.937, 2.66, 7.403], [-6.47, 2.5, 7.41], [-3.283, 2.539, 7.428], [-6.539, 0.537, 7.513], [-9.723, 0.672, 7.508], [-3.251, 0.561, 7.523], [-12.933, 0.671, 7.562], [-7.072, 5.077, 9.318], [-9.902, 3.086, 9.206], [-6.262, 3.168, 9.243], [-2.936, 5.164, 9.314], [-3.414, 3.185, 9.312], [-12.667, 3.082, 9.313], [-12.587, 0.66, 9.527], [-9.63, 0.649, 9.522], [-1.499, 0.447, 10.58], [-11.161, 2.525, 10.605], [-4.857, 3.782, 10.644], [-5.67, 0.366, 10.736], [-2.478, 2.28, 10.717], [-0.579, 3.814, 10.745], [-6.642, 2.149, 10.768], [-9.186, 3.66, 10.786], [-11.128, 4.875, 12.026], [-7.888, 2.969, 12.102], [-3.617, 3.103, 12.106], [-4.706, 1.348, 12.17], [-12.304, 3.115, 12.101], [-0.452, 1.353, 12.141], [-9.053, 1.29, 12.143], [-2.493, 4.812, 12.205], [-6.822, 4.697, 12.183], [-11.095, 2.177, 13.402], [-4.744, 3.977, 13.505], [-9.01, 3.95, 13.512], [-2.48, 2.146, 13.502], [-0.4, 4.051, 13.499], [-6.809, 2.101, 13.532], [-12.213, 0.494, 13.498], [-7.927, 0.42, 13.542], [-3.617, 0.452, 13.576], [-10.091, 3.057, 14.954], [-1.436, 3.077, 14.978], [-5.759, 3.054, 14.997], [-6.888, 4.735, 15.032], [-11.19, 4.766, 14.968], [-2.559, 4.754, 15.032], [-8.97, 1.362, 15.004], [-0.317, 1.396, 15.0], [-4.637, 1.379, 15.042], [-6.89, 2.133, 16.367], [-11.209, 2.15, 16.335], [-2.559, 2.152, 16.367], [-8.973, 3.974, 16.352], [-0.315, 3.997, 16.354], [-4.641, 3.985, 16.374], [-10.093, 0.449, 16.381], [-1.436, 0.462, 16.393], [-5.762, 0.448, 16.408], [-7.929, 3.061, 17.842], [-12.242, 3.067, 17.836], [-3.598, 3.066, 17.856], [-6.803, 4.754, 17.884], [-11.122, 4.758, 17.874], [-2.477, 4.763, 17.893], [-9.052, 1.368, 17.873], [-0.409, 1.376, 17.882], [-4.723, 1.372, 17.898], [-9.048, 3.985, 19.215], [-0.415, 3.982, 19.227], [-4.723, 3.987, 19.235], [-6.801, 2.147, 19.226], [-11.123, 2.144, 19.217], [-2.48, 2.145, 19.239], [-7.925, 0.453, 19.258], [-12.247, 0.45, 19.26], [-3.598, 0.452, 19.279], [-10.088, 3.06, 20.702], [-1.452, 3.062, 20.728], [-5.755, 3.074, 20.719], [-6.879, 4.763, 20.744], [-11.214, 4.747, 20.741], [-2.57, 4.762, 20.776], [-8.965, 1.372, 20.738], [-0.335, 1.361, 20.756], [-4.634, 1.383, 20.758], [-6.88, 2.141, 22.078], [-11.212, 2.122, 22.077], [-2.553, 2.155, 22.142], [-8.96, 3.992, 22.067], [-0.334, 3.976, 22.105], [-4.638, 4.008, 22.112], [-10.083, 0.441, 22.112], [-1.455, 0.445, 22.155], [-5.757, 0.463, 22.132]]}}], "notes_on_the_results": {"notes": ["at electron barriers under 0.37 eV the Fermi level is inside r²SCAN's own conduction band, whose electrons may hold the barrier up", "the search could add or remove atoms at the chemical potentials given, as if from a reservoir, and the interface energy includes what that gained; had the two crystals been their only source, with pure elements left over, the same cells would give 1.90 J/m², or less if those elements reacted in turn"]}, "run_times": ["structure search with the learned potential PET-MAD, 2 runs (218 to 235 atoms): 1,407 to 1,550 s each on 16 vCPUs (AMD EPYC).", "r²SCAN relaxation in our DFT code (218 atoms): 1,279 s on 16 vCPUs (Intel Xeon).", "r²SCAN single point in our DFT code (218 atoms): 1,667 s on 16 vCPUs (Intel Xeon)."]}